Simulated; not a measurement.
{"series": "CH3CHNHCH3* → CH3CNHCH3* + H*, on the clean faces of conductors", "what_changes": "the face", "about": "These values are gathered from the members' own records, and the series may have further members that aren't given here. A pair of members is compared in the methods that have both. The methods disagree on it if two put it in opposite orders, each by more than any stated margin, and it's otherwise too close to tell if one is within that margin. Signs are counted likewise. A percentage is null where the mean size is within the margin. Agreement between methods doesn't show that they're right.", "quantities": [{"quantity": "the reaction's energy, in eV", "methods_and_checks": ["Plane-wave PAW DFT. rev-vdW-DF2 made the structures and vibrations, from starts that learned potentials proposed, and r²SCAN+rVV10, optB88-vdW and RPBE are single points on those structures. optB88-vdW is close kin to rev-vdW-DF2, so their agreement shows little, and RPBE has no dispersion, so it binds large fragments too weakly. A star marks what is adsorbed. Each fragment is alone in its cell on a clean face, where a film that grows is crowded and rough. Energies are electronic, with no zero-point energy unless they say so. Against 9 binding energies of H, O and small molecules on Ru, Rh and Ir, derived from measurements, the mean absolute error was 0.33 eV (29% of the mean size) in rev-vdW-DF2, 0.49 (43%) in r²SCAN+rVV10, 0.33 (29%) in optB88-vdW and 0.29 (25%) in RPBE. In rev-vdW-DF2, all of them were too strong. RPBE's error is mostly that of NH₃ and two alkanes, which it binds too weakly or not at all. In rev-vdW-DF2, 7 differences between them of over 0.2 eV (0.61 on average) were 25% off, and 100% had the right sign. So rev-vdW-DF2 missed our pass mark (0.2 eV and 25%, with differences under 50% off and 85% right in sign). Trends between faces are barely tested. No measured case had a halogen, a precursor or a large ligand, or was on Mo or a compound."], "members": [{"member": "CoSi₂(110)", "rev-vdW-DF2": 0.57, "r²SCAN+rVV10": 0.48, "optB88-vdW": 0.66, "RPBE": 0.59}, {"member": "Ir(111)", "rev-vdW-DF2": -0.24, "r²SCAN+rVV10": -0.31, "optB88-vdW": -0.16, "RPBE": -0.11}, {"member": "NiSi(111)", "rev-vdW-DF2": -0.12, "r²SCAN+rVV10": -0.25, "optB88-vdW": -0.1, "RPBE": 0.03}, {"member": "Rh(111)", "rev-vdW-DF2": -0.2, "r²SCAN+rVV10": -0.27, "optB88-vdW": -0.09, "RPBE": -0.04}, {"member": "Ru(0001)", "rev-vdW-DF2": -0.29, "r²SCAN+rVV10": -0.31, "optB88-vdW": -0.24, "RPBE": -0.2}, {"member": "Ru(10-15)", "rev-vdW-DF2": -0.1, "r²SCAN+rVV10": -0.14, "optB88-vdW": -0.04, "RPBE": -0.09}, {"member": "δ-Ni₂Si(100)", "rev-vdW-DF2": 0.31, "r²SCAN+rVV10": 0.33, "optB88-vdW": 0.37, "RPBE": 0.17}], "agreement": {"margin": 0.05, "all methods but RPBE": {"on_each_member's_sign": {"agree": 6, "disagree": 0, "too_close_to_tell": 1}, "on_each_pair's_order": {"agree": 15, "disagree": 0, "too_close_to_tell": 6}}, "all methods": {"on_each_member's_sign": {"agree": 4, "disagree": 0, "too_close_to_tell": 3}, "on_each_pair's_order": {"agree": 14, "disagree": 1, "too_close_to_tell": 6}}, "r²SCAN+rVV10 against rev-vdW-DF2": {"on_each_member's_sign": {"agree": 7, "disagree": 0}, "on_each_pair's_order": {"agree": 16, "disagree": 0, "too_close_to_tell": 5}, "mean_difference": -0.0571, "mean_absolute_difference_as_percent_of_the_mean_size": 24.0, "mean_absolute_difference_in_changes_between_members_as_percent_of_their_mean_size": 16.4}, "optB88-vdW against rev-vdW-DF2": {"on_each_member's_sign": {"agree": 6, "disagree": 0, "too_close_to_tell": 1}, "on_each_pair's_order": {"agree": 16, "disagree": 0, "too_close_to_tell": 5}, "mean_difference": 0.0671, "mean_absolute_difference_as_percent_of_the_mean_size": 25.7, "mean_absolute_difference_in_changes_between_members_as_percent_of_their_mean_size": 9.8}, "RPBE against rev-vdW-DF2": {"on_each_member's_sign": {"agree": 5, "disagree": 0, "too_close_to_tell": 2}, "on_each_pair's_order": {"agree": 16, "disagree": 0, "too_close_to_tell": 5}, "mean_difference": 0.06, "mean_absolute_difference_as_percent_of_the_mean_size": 38.3, "mean_absolute_difference_in_changes_between_members_as_percent_of_their_mean_size": 34.1}}}, {"quantity": "the barrier, as the rise from the reactants to the highest of them, the top and the products, in eV", "methods_and_checks": ["Plane-wave PAW DFT. rev-vdW-DF2 made the structures and vibrations, from starts that learned potentials proposed, and r²SCAN+rVV10, optB88-vdW and RPBE are single points on those structures. optB88-vdW is close kin to rev-vdW-DF2, so their agreement shows little, and RPBE has no dispersion, so it binds large fragments too weakly. A star marks what is adsorbed. Each fragment is alone in its cell on a clean face, where a film that grows is crowded and rough. Energies are electronic, with no zero-point energy unless they say so. Against 15 barriers of small molecules on Ru, Rh, Ir and NiAl, derived from measurements (three are those of functionals that match molecular beams, one of them RPBE), the mean absolute error was 0.41 eV (46% of the mean size) in rev-vdW-DF2, 0.50 (55%) in r²SCAN+rVV10, 0.35 (39%) in optB88-vdW and 0.16 (18%) in RPBE. On average rev-vdW-DF2 put the 7 from the gas 0.56 eV (77%) too low, the 5 splittings on the surface 0.29 eV (31%) too low and the 3 recombinations 0.28 eV (22%) too high. In rev-vdW-DF2, 29 differences between them of over 0.2 eV (0.87 on average) were 58% off, and 86% had the right sign. So rev-vdW-DF2 missed our pass mark (0.2 eV and 25%, with differences under 50% off and 85% right in sign). RPBE met it. Trends between faces are barely tested. No measured case had a halogen, a precursor or a large ligand, or was on Mo or a silicide."], "members": [{"member": "CoSi₂(110)", "rev-vdW-DF2": 1.11, "r²SCAN+rVV10": 1.08, "optB88-vdW": 1.26, "RPBE": 1.25}, {"member": "Ir(111)", "rev-vdW-DF2": 0.46, "r²SCAN+rVV10": 0.4, "optB88-vdW": 0.57, "RPBE": 0.58}, {"member": "NiSi(111)", "rev-vdW-DF2": 1.17, "r²SCAN+rVV10": 1.25, "optB88-vdW": 1.18, "RPBE": 1.06}, {"member": "Rh(111)", "rev-vdW-DF2": 0.47, "r²SCAN+rVV10": 0.42, "optB88-vdW": 0.58, "RPBE": 0.63}, {"member": "Ru(0001)", "rev-vdW-DF2": 0.3, "r²SCAN+rVV10": 0.31, "optB88-vdW": 0.35, "RPBE": 0.37}, {"member": "Ru(10-15)", "rev-vdW-DF2": 0.54, "r²SCAN+rVV10": 0.55, "optB88-vdW": 0.63, "RPBE": 0.59}, {"member": "δ-Ni₂Si(100)", "rev-vdW-DF2": 0.8, "r²SCAN+rVV10": 0.81, "optB88-vdW": 0.9, "RPBE": 0.73}], "agreement": {"margin": 0.05, "all methods but RPBE": {"on_each_member's_sign": {"agree": 7, "disagree": 0}, "on_each_pair's_order": {"agree": 18, "disagree": 1, "too_close_to_tell": 2}}, "all methods": {"on_each_member's_sign": {"agree": 7, "disagree": 0}, "on_each_pair's_order": {"agree": 17, "disagree": 1, "too_close_to_tell": 3}}, "r²SCAN+rVV10 against rev-vdW-DF2": {"on_each_member's_sign": {"agree": 7, "disagree": 0}, "on_each_pair's_order": {"agree": 20, "disagree": 0, "too_close_to_tell": 1}, "mean_difference": -0.00429, "mean_absolute_difference_as_percent_of_the_mean_size": 5.2, "mean_absolute_difference_in_changes_between_members_as_percent_of_their_mean_size": 13.7}, "optB88-vdW against rev-vdW-DF2": {"on_each_member's_sign": {"agree": 7, "disagree": 0}, "on_each_pair's_order": {"agree": 18, "disagree": 1, "too_close_to_tell": 2}, "mean_difference": 0.0886, "mean_absolute_difference_as_percent_of_the_mean_size": 12.8, "mean_absolute_difference_in_changes_between_members_as_percent_of_their_mean_size": 13.2}, "RPBE against rev-vdW-DF2": {"on_each_member's_sign": {"agree": 7, "disagree": 0}, "on_each_pair's_order": {"agree": 17, "disagree": 1, "too_close_to_tell": 3}, "mean_difference": 0.0514, "mean_absolute_difference_as_percent_of_the_mean_size": 14.8, "mean_absolute_difference_in_changes_between_members_as_percent_of_their_mean_size": 30.7}}}]}